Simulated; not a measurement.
{"formula": "LiBeBO3", "space_group": "P-1", "property": "electric field gradients and quadrupole couplings", "method": {"name": "r²SCAN", "program": "dft", "known_error": "In our tests on 74 crystals, 83 quadrupole couplings of various elements lay typically 10% from the measured ones, and within 25% four times in five, though small ones can be far off."}, "notes": ["The gradients are for atoms at rest. Vzz is the tensor's principal value of largest size. A coupling is the size of eQVzz/h, for the isotope's tabulated quadrupole moment Q (Stone, IAEA, INDC(NDS)-0833, 2021). A site's number counts its element's sites in the structure's order.", "The remaining notes are on the crystal's structure and ground state.", "The gap in r²SCAN is typically 20 to 30% too narrow, by our tests."], "caution": "Some of these results are doubtful; see the notes after them.", "structure": {"cell": {"a": 4.605, "b": 4.667, "c": 5.852, "alpha": 68.28, "beta": 72.18, "gamma": 61.13}, "sites": [["Li", "2i", 0.2439, 0.13, 0.1617], ["Be", "2i", 0.142, 0.2733, 0.6567], ["B", "2i", 0.4293, 0.5979, 0.7312], ["O", "2i", 0.1692, 0.9016, 0.7403], ["O", "2i", 0.2433, 0.4223, 0.3399], ["O", "2i", 0.3756, 0.3108, 0.7927]], "relaxed_in": "r²SCAN", "starting_structure": "a measured one from the Crystallography Open Database"}, "values": {"sites": {"Li": {"Vzz_1e21_V_per_m2": -0.09, "asymmetry": 0.43, "isotope": "7Li", "quadrupole_coupling_size_MHz": 0.087, "highest_NQR_line_MHz": 0.045}, "Be": {"Vzz_1e21_V_per_m2": 0.34, "asymmetry": 0.84, "isotope": "9Be", "quadrupole_coupling_size_MHz": 0.431, "highest_NQR_line_MHz": 0.239}, "B": {"Vzz_1e21_V_per_m2": 2.77, "asymmetry": 0.24, "Vzz_axis": "at 89° to its shortest bond (to O)", "isotope": "11B", "quadrupole_coupling_size_MHz": 2.72, "highest_NQR_line_MHz": 1.37}, "O1": {"Vzz_1e21_V_per_m2": 6.28, "asymmetry": 0.83, "isotope": "17O", "quadrupole_coupling_size_MHz": 3.89, "highest_NQR_line_MHz": 1.06}, "O2": {"Vzz_1e21_V_per_m2": -6.65, "asymmetry": 0.97, "isotope": "17O", "quadrupole_coupling_size_MHz": 4.12, "highest_NQR_line_MHz": 1.09}, "O3": {"Vzz_1e21_V_per_m2": -6.62, "asymmetry": 0.9, "isotope": "17O", "quadrupole_coupling_size_MHz": 4.1, "highest_NQR_line_MHz": 1.1}}}, "ground_state": {"method": "r²SCAN", "program": "dft", "energy_above_hull_meV_per_atom": 10, "magnetic_order": "none"}, "notes_on_the_results": {"notes": ["By Löwdin's projections, B's p orbital along the axis of Vzz holds 0.51 electrons, and the two across it 0.64 each on average. These counts move charge from anions to cations, so they compare only between sites with like neighbours, and to about 0.03 electron. So small an imbalance says little about the gradient.", "Where the asymmetry is near 1, Vzz's sign and axis say little."]}, "run_times": {"this_property": ["r²SCAN single point with electric field gradients (12 atoms, 384 k-points): 7 s on 16 vCPUs (AMD EPYC).", "r²SCAN single point (12 atoms, 384 k-points): 10 s on 16 vCPUs (AMD EPYC).", "Together these used 4.5 vCPU-minutes."]}}